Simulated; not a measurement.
{"formula": "MoS2", "space_group": "P6_3/mmc", "property": "dielectric response", "method": {"name": "r²SCAN perturbation theory for the field, and r²SCAN+rVV10 finite displacements for the vibrations, at 0 K", "program": "dft", "known_error": "In our tests against measurements, in r²SCAN, electronic permittivities over 5, in transition metals' compounds, were typically 16% too high (12 crystals), and static ones under 20 in those compounds were 13% off (10, mostly measured at room temperature)."}, "notes": ["In our tests on crystals that have gaps under 1.5 eV and no Pb or Bi, the electronic permittivity was up to 40% off.", "The indices and the reflectance, at normal incidence, hold well below the gap and above the vibrations, and the polarisability is by Clausius and Mossotti's relation. A single permittivity is a mean over directions, and the single index and the reflectance follow from the mean electronic permittivity. The principal indices are listed lowest first, and the birefringence is their spread.", "Tensors have x along a and y in the plane of a and b, and a Born tensor is that of the atom at its site's listed position, with a row for each direction of the field.", "The listed frequencies are harmonic, at Γ and transverse, with each degenerate set given once. Stability away from Γ wasn't calculated."], "caution": "The crystal's structure or ground state is in some doubt; see the notes after the results.", "values": {"static_permittivity": 11.8, "electronic_permittivity": 11.7, "ionic_permittivity": 0.09, "refractive_index": 3.42, "principal_refractive_indices": [2.403, 3.834, 3.834], "birefringence": 1.431, "reflectance_below_the_gap": 0.3, "electronic_polarisability_Å3_per_formula_unit": 10.1, "static_permittivity_tensor": [[14.8, 0, 0], [0, 14.8, 0], [0, 0, 5.8]], "electronic_permittivity_tensor": [[14.7, 0, 0], [0, 14.7, 0], [0, 0, 5.77]], "born_charges_e": [{"site": "Mo", "mean": -0.75, "tensor": [[-0.88, 0, 0], [0, -0.88, 0], [0, 0, -0.5]]}, {"site": "S", "mean": 0.37, "tensor": [[0.44, 0, 0], [0, 0.44, 0], [0, 0, 0.25]]}], "infrared_active_frequencies_cm-1": [384, 470], "permittivity_that_each_adds": [0.08, 0.01], "other_optical_frequencies_cm-1": [31, 54, 284, 287, 384, 410, 416, 474], "highest_polar_longitudinal_frequency_cm-1": 471}, "measured": ["The measured electronic permittivity is 6.2, along c, by polarised infrared reflectance, on a single crystal (quoted by Xu et al., arXiv:0904.3322, 2009).", "The measured electronic permittivity is 15.2, in the basal plane, by polarised infrared reflectance, on a single crystal (quoted by Xu et al., arXiv:0904.3322, 2009).", "The measured refractive index is about 4.07, for light of 1,550 nm polarised in the basal plane, by spectroscopic ellipsometry, on exfoliated multilayer flakes (Munkhbat et al., ACS Photonics, 2022).", "The measured birefringence is about 1.34, negative, for light of 1,550 nm, by spectroscopic ellipsometry, on exfoliated multilayer flakes (Munkhbat et al., ACS Photonics, 2022).", "An index that is measured with visible or near-infrared light lies above its long-wavelength limit, and the more so the nearer the light is to the gap.", "Measured: electronic permittivity 6.25 (2H, along c, infrared reflectivity).", "Measured: electronic permittivity 6.2 (single crystal, along c, oscillator fit to polarized infrared reflectance).", "Measured: highest zone-centre phonon 470 cm⁻¹ (300 K, infrared reflectivity).", "Measured: refractive index 4.7 (molybdenite, at 589.3 nm).", "Measured: refractive index 4.7 (hexagonal, at 589 nm, single value for anisotropic crystal).", "Measured: size of the birefringence 2.3 (single crystal).", "Measured: size of the birefringence 1.34 (layered, uniaxial, at 1550 nm, optically negative, spectroscopic ellipsometry).", "Measured: static permittivity 6.28 (2H, along c, infrared reflectivity).", "Measured: static permittivity 15.4 (2H, in the basal plane, infrared reflectivity)."], "structure": {"cell": {"a": 3.173, "c": 12.435}, "sites": [["Mo", "2c", "1/3", "2/3", 0.25], ["S", "4f", "1/3", "2/3", 0.6249]], "relaxed_in": "r²SCAN+rVV10", "starting_structure": "a measured one from the Crystallography Open Database"}, "ground_state": {"method": "r²SCAN+rVV10", "program": "dft", "energy_above_hull_meV_per_atom": 0, "magnetic_order": "none"}, "notes_on_the_results": {"notes": ["Of the 0.09 that the ions add to the mean permittivity, 0.08 comes from the vibration at 384 cm⁻¹ (kinetic energy 60% S and 40% Mo) and 0.01 from that at 470 cm⁻¹ (60% S and 40% Mo). The polar vibrations' mean frequency, weighted by what each adds and taken over inverse squares, is 390 cm⁻¹.", "The lowest optical vibration's kinetic energy is 60% Mo and 40% S, and the highest one's 61% S and 39% Mo.", "The structure's symmetry forbids piezoelectricity.", "The remaining notes are on the crystal's structure and ground state.", "At its size, the gap in r²SCAN+rVV10 is typically 20 to 40% too narrow, by our tests, and can be under half the real one."]}, "run_times": {"this_property": ["r²SCAN+rVV10 finite-difference Γ-point phonons with their ground state (6 atoms, 243 k-points): 39 s on 16 vCPUs (AMD EPYC).", "r²SCAN DFPT permittivity and Born charges with their ground state (6 atoms, 243 k-points, 400-point k-mesh for the field's response in a reduced basis): 81 s on 4 vCPUs (Intel Xeon).", "Together these used 16 vCPU-minutes."]}}